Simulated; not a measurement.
{"material": "amorphous Al₅₈Si₄₂ oxynitride with 50% N", "family": "silicate glasses and oxynitrides", "design": {"base": "Al", "second": "Si", "second_percent": 42, "third": null, "third_percent": 0, "fourth": null, "fourth_percent": 0, "nitrogen": 50}, "nominal_atomic_percent": {"Al": 24.49, "N": 28.89, "O": 28.89, "Si": 17.74}, "method": "One cell of this glass, which learned potentials quenched from the melt and DFT then relaxed. One cell's values scatter about the glass's. Springs kept the hot anions from pairing. So fast a quench leaves more disorder than a real glass has, and the composition may really crystallise or unmix. VASP then calculated the cells in r²SCAN+rVV10 at one k-point, without spin. A learned potential proposes how the ions follow a strain or a field, and directions in which it slides are pinned. That can leave one cell's modulus a fifth too high. The moduli are Voigt's averages, an upper bound. Neighbours are counted within 1.32 times the cation's usual distance to its three nearest anions, and their means are over the cations. The mean bond length averages each kind of bond's median. The formation energy is from the elements' crystals and molecules, with no correction. The electrons' responses are plain r²SCAN's. The spectrum is of independent electrons on a finer mesh, with the empty bands raised by HSE06's shift. Tauc's line is fitted where α is 30,000 to 200,000 per cm, and no gap is given where it ends well below the cells' lowest transitions. The index is at 633 nm, from ε∞ in a finite field, with that spectrum's dispersion.", "check_against_measurements": {"summary": "Against measurements on dense films and bulk glasses of oxides and oxynitrides, this method's mean error, and its root-mean-square error in a change, were: density 1% low and 5% (45 cases); Young's modulus 18% low and 21% (29 cases); index 1% high and 3% (34 cases); dielectric constant κ 3% low and 37% (76 cases); Tauc gap 13% low and 23% (31 cases, and 1 with no value). Over amorphous materials of all sorts, they were 1% high and 2% for 50 bond lengths, and 1% high and 13% for 53 coordination numbers. No formation energy or thermal conductivity was compared.", "properties": {"density": {"bar": "met", "least_change_taken_as_resolved": "12%"}, "Young's modulus": {"bar": "missed, with an error in a change of 21% (23% among films), against a bar of 11% and 64% for predicting no change", "least_change_taken_as_resolved": "26%"}, "refractive index": {"bar": "missed, with an error in a change of 4.1% among films, against a bar of 3.5% and 19% for predicting no change", "least_change_taken_as_resolved": "7%"}, "dielectric constant κ": {"bar": "missed, with an error in a change of 37% (45% among films), against a bar of 15% and 90% for predicting no change", "least_change_taken_as_resolved": "57%"}, "Tauc gap": {"bar": "missed, with an error in a change of 23%, against a bar of 9% and 39% for predicting no change", "least_change_taken_as_resolved": "26%"}, "mean bond length": {"bar": "missed, with an error in a change of 2.7% among films, against a bar of 2% and 22% for predicting no change", "least_change_taken_as_resolved": "4%"}, "mean coordination number": {"bar": "missed, with an error in a change of 13% (15% among films), against a bar of 10% and 69% for predicting no change", "least_change_taken_as_resolved": "17%"}}}, "atoms_in_the_cell": {"Al": 24, "N": 28, "O": 28, "Si": 17}, "density_g_per_cm3": 3.017, "youngs_modulus_gpa": 184.084, "mean_coordination": 4.073, "mean_bond_length_angstrom": 1.786, "formation_energy_ev_per_atom": -2.112, "static_dielectric_constant": 8.639, "refractive_index": 1.847, "tauc_gap_ev": 4.893, "bulk_modulus_gpa": 122.308, "shear_modulus_gpa": 73.684, "electronic_dielectric_constant": 3.335, "hse06_gap_between_levels_at_gamma_ev": 4.228, "failures": [], "structure_from_the_learned_potential": {"cubic_cell_side_angstrom": 10.266, "positions_angstrom": {"Al": [[3.727, 8.1, 6.803], [8.462, 0.062, 7.793], [7.889, 3.763, 4.702], [3.899, 5.215, 1.444], [10.167, 1.801, 4.901], [2.204, 6.725, 3.039], [9.455, 7.625, 6.092], [2.947, 1.73, 1.467], [0.961, 9.881, 6.931], [8.796, 3.14, 7.436], [2.067, 6.143, 6.927], [7.99, 5.701, 9.13], [2.761, 2.741, 4.239], [7.415, 1.459, 9.825], [2.171, 7.117, 9.905], [4.851, 0.334, 3.325], [0.155, 1.233, 9.493], [4.883, 6.629, 8.914], [4.247, 9.221, 0.604], [5.898, 4.276, 9.977], [4.845, 8.072, 3.563], [2.722, 0.131, 4.974], [0.527, 5.015, 8.803], [1.667, 2.527, 7.15]], "N": [[5.359, 7.925, 10.151], [8.85, 1.704, 8.635], [4.08, 0.722, 0.39], [9.729, 8.965, 7.503], [2.19, 6.057, 1.234], [8.191, 7.461, 9.463], [2.918, 1.835, 5.936], [7.376, 3.642, 6.445], [5.966, 2.502, 9.731], [0.063, 9.795, 2.291], [4.112, 4.99, 9.758], [1.958, 4.417, 7.675], [0.975, 2.887, 3.984], [4.848, 0.798, 7.758], [0.525, 6.804, 9.245], [5.541, 8.258, 6.984], [0.635, 0.052, 5.061], [7.714, 8.794, 1.588], [4.647, 3.66, 7.226], [6.321, 5.438, 8.439], [3.16, 7.129, 8.293], [7.278, 0.112, 6.415], [3.261, 1.248, 3.234], [10.014, 9.561, 10.099], [7.038, 9.896, 9.077], [4.05, 6.453, 3.229], [5.724, 5.722, 5.631], [6.544, 7.917, 4.214]], "O": [[2.538, 9.322, 6.503], [3.213, 2.517, 8.981], [3.815, 4.1, 4.465], [2.365, 8.761, 0.565], [0.616, 6.783, 6.333], [1.381, 1.105, 0.633], [7.869, 6.324, 2.47], [2.766, 3.58, 1.621], [3.318, 6.612, 5.746], [4.209, 9.417, 4.632], [8.379, 1.915, 4.684], [8.428, 1.151, 0.981], [9.302, 4.736, 4.621], [5.568, 1.86, 5.317], [7.705, 4.694, 0.382], [9.175, 4.666, 8.298], [1.466, 5.555, 4.033], [10.252, 2.621, 6.51], [7.928, 6.99, 6.418], [7.278, 3.816, 3.079], [1.699, 8.299, 3.609], [6.567, 0.464, 3.582], [0.858, 3.861, 10.076], [5.628, 4.893, 1.492], [1.201, 0.99, 8.07], [0.081, 4.533, 2.142], [9.228, 8.201, 4.133], [4.752, 9.179, 2.244]], "Si": [[4.249, 5.6, 4.737], [1.376, 4.493, 1.195], [9.717, 8.088, 9.068], [6.987, 8.444, 10.157], [6.988, 1.032, 5.022], [4.596, 1.576, 9.317], [7.223, 4.931, 1.96], [6.043, 9.839, 7.519], [0.355, 4.432, 3.778], [6.089, 4.589, 6.932], [0.349, 9.148, 3.821], [6.478, 7.282, 5.816], [3.493, 4.066, 8.475], [1.096, 9.752, 0.918], [7.776, 7.827, 3.078], [4.522, 2.055, 6.56], [8.918, 9.935, 1.313]]}}, "structure_relaxed_by_dft": {"cubic_cell_side_angstrom": 10.265, "positions_angstrom": {"Al": [[3.733, 8.107, 6.799], [8.467, 0.072, 7.8], [7.886, 3.761, 4.703], [3.901, 5.219, 1.44], [10.167, 1.806, 4.895], [2.21, 6.725, 3.038], [9.455, 7.626, 6.081], [2.946, 1.73, 1.475], [0.964, 9.882, 6.934], [8.795, 3.141, 7.433], [2.07, 6.156, 6.928], [7.986, 5.699, 9.125], [2.762, 2.734, 4.243], [7.422, 1.47, 9.842], [2.173, 7.114, 9.905], [4.856, 0.333, 3.323], [0.163, 1.257, 9.505], [4.881, 6.635, 8.908], [4.246, 9.22, 0.604], [5.895, 4.281, 9.972], [4.844, 8.07, 3.564], [2.724, 0.127, 4.965], [0.52, 5.01, 8.801], [1.665, 2.527, 7.157]], "N": [[5.356, 7.93, 10.145], [8.851, 1.716, 8.647], [4.08, 0.725, 0.397], [9.727, 8.962, 7.502], [2.186, 6.055, 1.232], [8.187, 7.458, 9.465], [2.911, 1.833, 5.939], [7.364, 3.623, 6.444], [5.961, 2.502, 9.743], [0.065, 9.783, 2.293], [4.107, 4.992, 9.755], [1.954, 4.422, 7.671], [0.978, 2.884, 3.974], [4.848, 0.801, 7.764], [0.525, 6.8, 9.251], [5.55, 8.255, 6.988], [0.64, 0.055, 5.062], [7.712, 8.793, 1.586], [4.643, 3.659, 7.227], [6.314, 5.44, 8.437], [3.158, 7.125, 8.285], [7.282, 0.116, 6.422], [3.254, 1.232, 3.24], [10.015, 9.563, 10.1], [7.043, 9.906, 9.077], [4.059, 6.443, 3.217], [5.728, 5.72, 5.625], [6.547, 7.916, 4.214]], "O": [[2.54, 9.327, 6.506], [3.204, 2.516, 8.975], [3.815, 4.091, 4.46], [2.364, 8.758, 0.56], [0.629, 6.801, 6.316], [1.384, 1.109, 0.644], [7.874, 6.324, 2.466], [2.766, 3.578, 1.619], [3.329, 6.61, 5.742], [4.209, 9.409, 4.634], [8.381, 1.914, 4.684], [8.429, 1.157, 0.996], [9.3, 4.734, 4.622], [5.551, 1.837, 5.312], [7.708, 4.692, 0.376], [9.168, 4.667, 8.292], [1.465, 5.556, 4.022], [10.251, 2.618, 6.509], [7.933, 6.987, 6.417], [7.263, 3.82, 3.086], [1.706, 8.302, 3.6], [6.575, 0.46, 3.581], [0.855, 3.854, 10.072], [5.632, 4.91, 1.48], [1.198, 0.99, 8.077], [0.068, 4.534, 2.136], [9.231, 8.199, 4.141], [4.747, 9.173, 2.245]], "Si": [[4.252, 5.594, 4.729], [1.375, 4.49, 1.196], [9.713, 8.084, 9.066], [6.984, 8.447, 10.152], [6.988, 1.031, 5.028], [4.592, 1.577, 9.324], [7.225, 4.93, 1.956], [6.047, 9.841, 7.525], [0.354, 4.428, 3.775], [6.086, 4.586, 6.93], [0.355, 9.151, 3.824], [6.482, 7.282, 5.815], [3.488, 4.066, 8.474], [1.096, 9.752, 0.921], [7.773, 7.828, 3.075], [4.512, 2.051, 6.562], [8.918, 9.935, 1.318]]}}, "run_times": ["melt and quench on the learned potential PET-MAD-S 1.6, 6 runs (97 to 102 atoms): 4,398 to 5,297 s each on 4 vCPUs (Intel Xeon).", "r²SCAN+rVV10 relaxation in VASP, 6 runs (97 to 102 atoms): 125 to 350 s each on 16 vCPUs (AMD EPYC, Intel Xeon).", "r²SCAN response to a field in VASP, 4 runs (97 to 102 atoms): 560 to 841 s each on 16 vCPUs (AMD EPYC).", "r²SCAN+rVV10 force constants in VASP, 4 runs (97 to 102 atoms): 351 to 556 s each on 16 vCPUs (AMD EPYC, Intel Xeon).", "r²SCAN+rVV10 elastic constants in VASP, 6 runs (97 to 102 atoms): 404 to 989 s each on 16 vCPUs (AMD EPYC, Intel Xeon).", "HSE06 levels in VASP, 4 runs (97 to 102 atoms): 73 to 102 s each on 16 vCPUs (AMD EPYC, Intel Xeon).", "r²SCAN optical spectrum in VASP, 4 runs (97 to 102 atoms): 272 to 465 s each on 16 vCPUs (AMD EPYC, Intel Xeon)."]}